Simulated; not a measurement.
{"formula": "Mg2HgS3", "space_group": "Fdd2", "property": "vacancy", "of": {"defect": "S vacancy", "site": ["S", "16b", 0.0102, 0.0811, 0.875], "charge": 0}, "method": {"name": "r²SCAN supercell, relaxed in a fixed cell", "program": "dft", "known_error": "In 25 pure metals the vacancy's energy was 0.3 eV from the measured one on average and up to 1.1 eV off, and five vacancies other than O's in compounds with a gap were 0.2 to 1.1 eV too low; no alloy or metallic compound was checked, and of magnetic compounds only two oxides, whose O vacancies were 0.3 and 0.9 eV too high."}, "notes": ["It is in a supercell of 72 atoms that repeats every 11.5 Å.", "In the compound the chemical potential of S is at most its element's, and wherever it is lower, the vacancy costs less by as much.", "Only the neutral defect was calculated, though in a crystal with a gap a charged one may cost less.", "An element's sites are numbered in the order in which the structure lists them.", "The values leave out spin–orbit coupling.", "The remaining notes are on the crystal's structure and ground state.", "The gap in r²SCAN is typically 20 to 30% too narrow, by our tests."], "values": {"formation_energy_with_its_atom_put_in_its_element_eV": 2.33, "the_same_with_no_atom_moved_eV": 3.6, "element_as": "orthorhombic S₈ (space group Fddd)", "change_of_net_moment_muB": 0.0}, "structure": {"cell": {"a": 8.116, "b": 24.353, "c": 11.504}, "sites": [["Mg", "8a", 0, 0, 0], ["Mg", "8a", 0, 0, 0.4986], ["Mg", "16b", 0.0015, 0.1657, 0.4978], ["Hg", "16b", 0.0004, 0.3312, 0.4989], ["S", "16b", 0, 0.2455, 0.3684], ["S", "16b", 0.0102, 0.0811, 0.875], ["S", "16b", 0.0092, 0.4173, 0.8775]], "relaxed_in": "r²SCAN", "starting_structure": "a calculated one from the Alexandria database"}, "ground_state": {"method": "r²SCAN", "program": "dft", "energy_above_hull_meV_per_atom": 34, "magnetic_order": "none"}, "notes_on_the_results": {"notes": ["Of the sites that DFT relaxed, the cheapest is S2.", "Relaxing moves the nearest atoms: 2 Mg by 0.20 Å outwards; 2 Hg by 0.77 Å inwards on average. The only distance that shortens by 0.4 Å or more, to under 3.6 Å, is Hg–Hg, from 4.12 to 2.76 Å.", "The crystal's gap in r²SCAN is 2.20 eV, and the vacancy leaves no level deep in it, and no free electrons or holes. Its filled levels lie in the valence band or near it, so any electrons that it frees lie that low, which doesn't rule out a deep donor.", "A learned potential (PET-OMat) gave DFT its first guesses, and found no other low minimum by pushing the atoms around this vacancy. From the undistorted crystal, DFT reached the same energy. Also relaxed: S3, 0.52 eV higher (its largest move is Hg's 1.24 Å and its shortest new contact is Hg–Mg at 3.14 Å); S1, 0.52 eV higher (its largest move is Hg's 1.23 Å and its shortest new contact is Hg–Mg at 3.13 Å)."]}, "run_times": {"this_property": ["The learned potential PET-OMat, relaxations of a supercell with a vacancy (71 atoms, 3 defect positions): 58 s on 16 vCPUs (AMD EPYC).", "r²SCAN relaxation in a fixed cell, 7 runs (4 k-points): from 19 s (72 atoms, 6 steps) to 36 s (71 atoms, 9 steps) on 16 vCPUs (AMD EPYC), summing to 3.6 min.", "r²SCAN single point, 17 runs: from 13 s (24 atoms, 81 k-points) to 70 s (71 atoms, 3×3×3 k-mesh) on 16 vCPUs (AMD EPYC), summing to 8.2 min.", "r²SCAN single point (24 atoms, 12 k-points): 12 s on 4 vCPUs (AMD EPYC).", "Together these used 3.4 vCPU-hours.", "Its runs, timed or not, include those on the perfect crystal, but not any shared ones behind its element's energy."]}}